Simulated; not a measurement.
{"film": "amorphous In–Ga–Zn oxide (In:Ga:Zn = 2:1:1)", "defect": "an oxygen vacancy", "method": "Plane-wave PAW DFT in VASP 6.6.1, with the potentials In_d, Ga_d_GW, Zn, O and H, at 450 eV, in a periodic amorphous cell of about 72 metal atoms, made self-consistent at the one k-point (¼, ¼, ¼). Each run begins with a rough one in PBEsol, which in a charged cell gives a BRMIX warning, as it starts from neutral atoms. Every run is a single point at a structure that r²SCAN relaxed in our DFT code, in a cell that a learned potential had quenched. A defect's structure is a minimum from a search about one site. It needn't be the lowest there, nor its charge the stable one. The cell has one defect for about 100 O, and a uniform background cancels any charge. Its O are matched to the perfect film's by the least movement, which also names any vacant site, and a distance from the defect is from the nearest of that site and its H. r²SCAN and LAK are meta-GGAs, and HSE06 is a screened hybrid. A quadrupole coupling, as NMR sees it, is C_Q = eQV_zz/h, where V_zz is the largest principal value in size of the electric field gradient at the nucleus, with the atoms at rest and no spin. η is that tensor's asymmetry, from 0 to 1, and near 1 the sign of C_Q means little. Q is 2.85783 for ²H, −25.58 for ¹⁷O, 772 for ¹¹⁵In, 107 for ⁷¹Ga and 122 for ⁶⁷Zn, in mb (Pyykkö, Mol. Phys. 116, 1328, 2018), the last good to 8%. The cores are frozen, so their polarisation is left out. The atoms described are any H, any hydroxyl's O, the nearest metal to any H on metal and, where electrons are trapped, the nearby metal or pair of metals whose spheres gain most s electrons in r²SCAN. Beside an H, those must also match the metals that hold the electrons in our DFT code. If that leaves no O or no metal, the most changed one is added, which is that within 4 Å whose 1s level the defect moves most, up or down. In, Ga and Zn count as bonded to O within 2.65, 2.35 and 2.5 Å, and to H within 2.45, 2.2 and 2.25, and H to O within 1.3.", "film's_making": "The film is modelled by 8 cubic, periodic and stoichiometric cells of 171 atoms, with no surface and no hydrogen of their own. A learned potential cooled each from a melt, at 10 K/ps from 1,900 to 700 K, at no pressure. r²SCAN relaxed the cells to zero pressure, though a cube keeps a shear stress of about 1 GPa, and aged them: it put a vacancy (neutral, and +2) or a proton at each O, or a hydride beside each metal atom, relaxed, undid that and relaxed again, and kept any form that was over 0.04 eV lower with no O–O or metal–metal bond. A wider search can still find lower ones. A sputtered or ALD film isn't made so, and its structure may differ.", "known_errors": "Against PySCF's r²SCAN with all electrons in 11 small molecules, the gradients at In, Ga and Zn were on average 10 to 12% too small with the usual potentials, and 2 to 4% with semicore ones, which free the next s and p shells. With either they were about 4% too small at O, and 3% too large at H. In four cells of amorphous InGaZnO₄, semicore potentials raised In's by 10%, Ga's by 9% and Zn's by 4%. No value here is corrected for that. In five defects' cells with the usual potentials, a cutoff of 600 eV or four k-points moved an element's in r²SCAN by under 1% on average. No larger cell was tried, and no second code has repeated a film.", "lab_check": "Against seven measured couplings of Zn, Ga and O in crystalline oxides and hydroxides, r²SCAN's median miss was 20%, which misses our bar of 15%, LAK's 20% and HSE06's 18%. r²SCAN's were 20 to 26% too small at three Ga, 43% at the one Zn, and up to 17% too large at three O. With semicore potentials, which we tried afterwards, its median miss was 18%. We found none at In or H, or in a film.", "series": "Quadrupole couplings: oxygen vacancies in amorphous In–Ga–Zn oxide (In:Ga:Zn = 2:1:1)", "cell": {"name": "cell 1, site 74", "atoms_with_no_defect": "In36 Ga18 Zn18 O99", "side_Å": 13.07, "film's_density_g/cm³": 6.1}, "charge": "+2", "metals_about_the_vacant_site_in_the_perfect_film": "In2Zn2", "atoms_within_4_Å_of_the_defect_or_described_below,_by_their_numbers_in_this_cell,_xyz_in_Å": "the vacant site: 0.00 0.00 0.00; Zn 69: -0.50 -1.72 0.20; Zn 58: -0.34 0.67 1.98; O 116: 1.14 -1.63 -0.80; In 14: 1.22 0.13 -1.93; O 142: 1.52 1.05 1.43; O 89: -1.57 -0.90 1.55; O 83: -1.70 -1.23 -1.42; O 109: -0.26 1.64 -2.01; In 4: -2.14 0.87 -1.40; O 77: -2.51 1.49 0.54; O 74: 2.40 1.73 -1.14; Ga 38: 1.99 2.57 0.48; O 148: 0.12 -0.59 3.48; Ga 53: 3.11 0.13 1.69; O 117: 2.78 -1.63 1.85; O 123: -1.04 2.33 2.75; O 158: 0.58 -0.96 -3.63; O 166: -0.38 -3.76 0.58; O 168: 0.77 3.89 0.30", "about_this_form": ["The film doesn't go back once this defect is undone, so its changes include a lasting rearrangement."], "nuclei": [{"nucleus": "¹⁷O of atom 148", "is": "the most changed O within 4 Å", "neighbours_(and_how_many_O_each_metal_has)": "Ga at 1.82 Å (4 O), Zn at 1.88 Å (4 O), Zn at 2.01 Å (4 O), Ga at 2.22 Å (5 O)", "from_the_defect_Å": 3.53, "in_the_perfect_film": "Ga at 1.88 Å (4 O), Zn at 1.94 Å (4 O), Zn at 2.03 Å (4 O), Ga at 2.23 Å (5 O)", "moved_from_there_Å": 0.41, "in_the_perfect_film_in_r²SCAN": {"C_Q_MHz": 1.77, "η": 0.59}, "C_Q_MHz": {"r²SCAN": -2.28, "LAK": -2.14, "HSE06": -2.36}, "η": {"r²SCAN": 0.98, "LAK": 0.96, "HSE06": 0.98}}, {"nucleus": "⁶⁷Zn of atom 58", "is": "the most changed metal within 4 Å", "neighbours": "O at 1.96, 1.97, 2.01 and 2.05 Å; nearest metal Ga at 2.91 Å", "from_the_defect_Å": 2.12, "in_the_perfect_film": "O at 1.93, 1.95, 1.97 and 2.03 Å; nearest metal Zn at 2.99 Å", "moved_from_there_Å": 0.46, "in_the_perfect_film_in_r²SCAN": {"C_Q_MHz": -15.5, "η": 0.3}, "C_Q_MHz": {"r²SCAN": 17.5, "LAK": 17.9, "HSE06": 17.8}, "η": {"r²SCAN": 0.43, "LAK": 0.42, "HSE06": 0.45}}], "other_atoms_within_4_Å": {"columns": "the atom (and its neighbours), its distance from the defect in Å, C_Q in MHz in the perfect film in r²SCAN, the same here in r²SCAN, LAK and HSE06, and η here in r²SCAN", "rows": ["Zn 69 (4 O) 1.80 -21.6 -28.5 -28.8 -30.1 0.54", "O 116 (In2Zn, was In2Ga) 2.14 5.16 6.04 5.73 6.22 0.50", "In 14 (5 O, was 6 O) 2.29 -139 198 195 207 0.86", "O 142 (Ga2Zn) 2.34 3.79 5.46 5.06 5.69 0.52", "O 89 (GaZn2, was InGaZn) 2.39 3.78 -4.16 -3.94 -4.35 0.85", "O 83 (In2GaZn) 2.53 1.17 -1.71 -1.65 -1.76 0.68", "O 109 (In2Ga) 2.61 5.45 5.82 5.50 6.02 0.68", "In 4 (5 O) 2.70 141 -193 -192 -205 0.11", "O 77 (In3) 2.97 5.44 4.76 4.47 5.03 0.54", "O 74 (In2Ga) 3.17 4.44 4.32 3.97 4.55 0.41", "Ga 38 (4 O) 3.29 -14.4 -14.9 -14.8 -15.4 0.73", "Ga 53 (4 O) 3.54 18.9 9.7 9.7 10.4 0.26", "O 117 (InGaZn) 3.72 4.45 5.06 4.76 5.21 0.48", "O 123 (InGaZn) 3.75 5.44 5.37 4.94 5.60 0.22", "O 158 (In2Zn) 3.80 1.86 1.64 1.50 -1.77 0.95", "O 166 (In3Zn) 3.82 3.84 3.74 3.46 3.97 0.73", "O 168 (InGaZn) 3.98 4.16 4.21 3.87 4.43 0.68"]}, "run_times": ["r²SCAN ground state, with core levels and field gradients, in VASP, 2 runs (170 to 171 atoms): 657 to 774 s each on 16 vCPUs (AMD EPYC).", "LAK ground state, with core levels and field gradients, in VASP (170 atoms): 1,124 s on 16 vCPUs (Intel Xeon).", "HSE06 ground state, with core levels and field gradients, in VASP (170 atoms): 3,209 s on 16 vCPUs (AMD EPYC)."]}